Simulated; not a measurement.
{"formula": "La3CdAlS7", "space_group": "P6_3", "property": "large polarons", "method": {"name": "r²SCAN, by Fröhlich's model and Feynman's solution of it, from the band masses, the Born charges and the vibrations at Γ", "program": "dft", "known_error": "In our tests on six simple semiconductors and halides, the electrons' coupling lay within 20% of the value that follows from measurements in five (listed by Devreese, arXiv:cond-mat/0004497) and was half of it in CuCl (whose measured phonon we took from memory), and holes, edges of d or f bands and compounds of Pb, Bi or Po weren't tested."}, "notes": ["Masses are in electron masses, at the polar phonons' energy from each band edge, and α is the Fröhlich coupling. The model leaves out short-range forces, which can trap a carrier whatever its α.", "Here k is in the reciprocal vectors of the cell that is given.", "The remaining notes are on the crystal's structure and ground state.", "The gap in r²SCAN is typically 20 to 30% too narrow, by our tests."], "structure": {"cell": {"a": 10.26, "c": 6.2}, "sites": [["La", "6c", 0.1405, 0.3775, 0], ["Cd", "2a", 0, 0, 0.2839], ["Al", "2b", "1/3", "2/3", 0.4206], ["S", "2b", "1/3", "2/3", 0.7811], ["S", "6c", 0.095, 0.2481, 0.5484], ["S", "6c", 0.1037, 0.5825, 0.273]], "relaxed_in": "r²SCAN", "starting_structure": "a calculated one from the Materials Project"}, "values": {"electron_frohlich_coupling": 2.21, "electron_polaron_binding_meV": 77, "electron_polaron_mass_m_e": 1.7, "hole_frohlich_coupling": null, "hole_polaron_binding_meV": null, "hole_polaron_mass_m_e": null, "mean_longitudinal_polar_phonon_meV": 34}, "ground_state": {"method": "r²SCAN", "program": "dft", "energy_above_hull_meV_per_atom": 10, "magnetic_order": "none"}, "notes_on_the_results": {"notes": ["ε∞ is 6.35 and ε₀ is 18.1, and 1/ε∞ − 1/ε₀, as a mean over directions, is 0.102. The longitudinal polar modes that screen most lie between 22 and 54 meV.", "Electrons, at K: the conductivity mass is 1.1, and α uses ⟨√m⟩² = 1.1. Summed over the polar modes, α is 2.21, and with a mean phonon of 34 meV the length √(ħ/2mω) is 10.0 Å. The polaron is bound by 77.2 meV, and its mass is 1.7.", "Holes, at M: the conductivity mass is 1.5, and α uses ⟨√m⟩² = 1.5. Summed over the polar modes, α is 2.52, and with a mean phonon of 34 meV the length √(ħ/2mω) is 8.6 Å. The polaron is bound by 89.1 meV, and its mass is 2.5. None of these numbers for the holes counts as a value, since in r²SCAN another valley at a point near k = (0, 0, 0.14), or a flat stretch of the band, lies within 0.05 eV of their edge, and the model leaves that out."]}, "run_times": {"this_property": ["r²SCAN DFPT Γ-point phonons, permittivity and Born charges with their ground state (24 atoms, 45 k-points, further k-points of its own for the field's response): 2.6 min on 16 vCPUs (Intel Xeon).", "r²SCAN single point with band energies, 2 runs (24 atoms, 36 k-points): 36 s (bands at 91 k-points) and 78 s (bands at 71 k-points) on 16 vCPUs.", "r²SCAN single point with band energies, 4 runs (24 atoms, 36 k-points): from 16 s (bands at 1 k-point) to 35 s (bands at 6 k-points) on 4 vCPUs, summing to 92 s.", "Together these used 79 vCPU-minutes."]}}